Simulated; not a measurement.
{"formula": "Si3As4", "space_group": "P-43m", "property": "Seebeck coefficient against doping and temperature", "of": {"carriers": "electrons"}, "method": {"name": "Boltzmann equation at a constant relaxation time, on HSE06's bands with spin–orbit coupling, as our own script fitted them to its levels and r²SCAN's", "program": "The DFT code and BoltzTraP2 26.3.1", "known_error": "In our tests on 16 doped crystals with gaps under 1 eV in r²SCAN, it missed 66 measured coefficients by 20 μV/K in the median, and nine in ten by under 70."}, "notes": ["BoltzTraP2 interpolated the bands from 373 k-points that symmetry leaves distinct, and misses further points near the edges by about 1 meV.", "Each mass is that of one parabolic band with as many electrons and the same conductivity or Seebeck coefficient. Those are of the electrons alone, and count the undoped crystal's own among them.", "While one sign of carrier conducts, the coefficient depends on how the relaxation time changes with energy, and not on its length. The second set of values has scattering in proportion to the density of states, which in doped crystals missed measurements by more, nearly always falling short, and sometimes had the wrong sign.", "Doping only moves the Fermi level in the static crystal's bands, which is crude at 10²¹ per cm³. Phonon drag and polarons are left out, and whether the crystal can be so doped or so heated isn't calculated."], "caution": "Some of these results are doubtful; see the notes after them.", "values": {"net_doping_per_cm3": [1e+18, 1e+19, 1e+20, 1e+21], "seebeck_coefficient_microvolt_per_K": {"300 K": [-444, -253, -101, -24], "600 K": [-546, -350, -170, -52], "900 K": [-374, -404, -219, -83]}, "seebeck_coefficient_with_scattering_by_density_of_states_microvolt_per_K": {"300 K": [-375, -189, -63, -8], "600 K": [-480, -286, -119, -19], "900 K": [-484, -343, -161, -33]}, "conductivity_over_relaxation_time_1e18_per_ohm_m_s": {"300 K": [0.077, 0.76, 7.2, 58], "600 K": [0.072, 0.72, 7.0, 57], "900 K": [0.1, 0.69, 6.7, 57]}, "undoped_seebeck_coefficient_microvolt_per_K": {"600 K": -46, "900 K": -21}, "undoped_seebeck_coefficient_with_scattering_by_density_of_states_microvolt_per_K": {"600 K": -656, "900 K": -442}, "undoped_conductivity_over_relaxation_time_1e18_per_ohm_m_s": {"600 K": 0.0021, "900 K": 0.074}, "undoped_carriers_of_each_sign_per_cm3": {"600 K": 1.6e+16, "900 K": 6.1e+17}, "fermi_level_above_the_conduction_band_bottom_eV": {"300 K": [-0.06, 0.0, 0.1, 0.42], "600 K": [-0.19, -0.07, 0.08, 0.41], "900 K": [-0.32, -0.16, 0.04, 0.4]}, "conductivity_mass_in_electron_masses": {"300 K": [0.37, 0.37, 0.39, 0.49], "600 K": [0.39, 0.39, 0.4, 0.49], "900 K": [0.41, 0.41, 0.42, 0.5]}, "seebeck_mass_in_electron_masses": {"300 K": [0.68, 0.69, 0.78, 0.81], "600 K": [0.76, 0.76, 0.79, 0.88], "900 K": [0.79, 0.79, 0.81, 0.97]}, "highest_power_factor_over_relaxation_time_1e10_W_per_m_K2_s": {"300 K": 7.3, "600 K": 21, "900 K": 39}, "doping_at_that_power_factor_per_cm3": {"300 K": 8e+19, "600 K": 2e+20, "900 K": 1e+21}, "seebeck_coefficient_at_that_power_factor_microvolt_per_K": {"300 K": -111, "600 K": -131, "900 K": -83}, "with_a_coefficient_of_at_least_100_microvolt_per_K": {"highest_power_factor_over_relaxation_time_1e10_W_per_m_K2_s": {"900 K": 38}, "doping_at_that_power_factor_per_cm3": {"900 K": 4e+20}, "seebeck_coefficient_at_that_power_factor_microvolt_per_K": {"900 K": -128}}, "gap_of_these_bands_eV": 0.92}, "structure": {"cell": {"a": 5.328}, "sites": [["Si", "3c", 0, 0.5, 0.5], ["As", "4e", 0.224, 0.224, 0.224]], "relaxed_in": "r²SCAN", "starting_structure": "a calculated one from the Materials Project"}, "ground_state": {"method": "r²SCAN", "program": "dft", "energy_above_hull_meV_per_atom": 68, "magnetic_order": "none"}, "notes_on_the_results": {"notes": ["The bands are r²SCAN's, corrected by a fit to HSE06's own levels at 53 k-points. Near the edges the fit misses a point that is left out of it by about 1 meV, on average.", "The bands have a gap of 0.92 eV, against a gap of 0.67 eV in r²SCAN with spin–orbit coupling.", "Within 0.3 eV of their bottom, the conduction bands have minima at Γ (one valley, shared by 2 bands).", "The undoped crystal's own electrons and holes change the coefficient by 10 μV/K or more up to 10¹⁸ per cm³ at 900 K, and the second set's often at heavier doping and lower temperature too. Those values hang on the gap, and on giving electrons and holes the same relaxation time.", "The undoped values hang on the gap, and the coefficient above all on the assumption that electrons and holes have the same relaxation time. At 600 K they hold only for a perfect crystal, since a real one's defects can outnumber so few carriers. At 300 K the gap is too wide for the sums to give them.", "The highest power factor is sought among the dopings of 10¹⁷ to 10²¹ per cm³ that give the coefficient the carriers' own sign, and leave the Fermi level within 0.5 eV of the gap. At 900 K it is still rising at one of those limits. At 900 K its coefficient is under 100 μV/K in size, so the carriers' own conduction of heat would leave a poor thermoelectric.", "The remaining notes are on the crystal's structure and ground state.", "At its size, the gap in r²SCAN is typically 20 to 40% too narrow, by our tests, and can be under half the real one."]}, "run_times": {"this_property": ["r²SCAN+SOC single point with band energies, 3 runs (7 atoms, 128 k-points): from 14 s (bands at 6 k-points) to 33 s (bands at 13 k-points) on 4 vCPUs (Intel Xeon), summing to 77 s.", "r²SCAN+SOC single point with band energies, 3 runs (7 atoms, 128 k-points): from 11 s (bands at 115 k-points) to 30 s (bands at 83 k-points) on 16 vCPUs, summing to 68 s.", "Gaussian-process model of a hybrid's correction to the bands, 3 runs: 1 to 2 s each on 4 vCPUs (AMD EPYC), summing to 4 s.", "HSE06+SOC single point with band energies, 2 runs (7 atoms, 32 k-points, light settings): 61 s (bands at 27 k-points) and 2.3 min (bands at 20 k-points) on 16 vCPUs.", "BoltzTraP2, band interpolation and Boltzmann transport (7 atoms, 16 bands, 373 irreducible k-points): 7 s on 4 vCPUs (AMD EPYC).", "BoltzTraP2, band interpolation and search for valleys (7 atoms, 16 bands, 373 irreducible k-points): 7 s on 4 vCPUs (AMD EPYC).", "Together these used 78 vCPU-minutes."]}}